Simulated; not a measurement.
{"film": "amorphous In–Ga–Zn oxide (In:Ga:Zn = 3:1:2)", "defect": "one N in place of an O", "series": "N atoms in place of O in amorphous In–Ga–Zn oxide (In:Ga:Zn = 3:1:2), from site to site", "method": "Plane-wave PAW DFT in our DFT code, at the one k-point (¼, ¼, ¼) and at the film's own fixed lattice. r²SCAN found the structures, with the middle of a smooth cutoff at 330 eV in the searches and then at 540 eV. HSE06, DD-PBE0 and HISS are single points at those structures, at 510 eV. DD-PBE0 has 1/ε∞ = 0.26 of exact exchange, by the film's calculated ε∞, and HISS is a double range-separated hybrid. An even number of electrons was relaxed without spin, and then tested for a lower magnetic state in r²SCAN, but not in the hybrids. \"HSE06, relaxed\" is no single point, but has each structure converged again in HSE06. At each charge DFT relaxed starting structures about the site. Where a first round of those gave a form of the wanted sort, with an even number of electrons, a learned potential proposed more. The lowest form of that sort was taken, which needn't be the lowest in the cell. Where hops were searched, it then settled, step by step, into any lower minimum that it reaches with its charge kept, either over less than 0.2 eV or, if that minimum is no hop away, by a way no higher than its lowest hop. The film wasn't annealed about it. At −1 it's the ion N³⁻ at the chosen O's site, or within 2.5 Å of it. At 0 that N has one hole, and at +1 it's bonded to a neighbouring O, wherever the two then lie. A lone N with two holes, or one that is bonded to several O, wasn't searched. A single hole counts as trapped if two atoms have at least 0.45 of its spin in r²SCAN, by Hirshfeld's moments. r²SCAN tends to spread a hole, and to distort the film too little about it. It may find none where a hybrid would, and the hybrids' single points may bind one too weakly. That, or a missed form, would make the correlation energy U too low. A formation energy has the Fermi level at the same method's conduction edge, counts N from ½N₂ and O from ½O₂ at rest, and has Kumagai and Oba's correction for a charge's images. A level (q/q′) is the Fermi level at which those charges' lowest forms tie. Unless they say otherwise, levels are counted from the same method's conduction edge in the perfect cell, with its atoms at rest, so a positive one is in the band. The valence edge is that cell's highest filled level, and a level under it means that the holes would rather be in the band. Two charges' forms may lie at different places, and what is calculated from both then includes the energy of that move. The edges are from a 2×2×2 mesh through Γ. Electrons that spread over more than a quarter of the atoms are the band's, and give no value. Atoms' charges and spins, lengths and harmonic wavenumbers are r²SCAN's, the last with all but the defect's own atoms held. A free energy adds the ideal gases, those atoms' modes and an O₂'s spin states, less the chosen O's three modes for each O of the film that those atoms include or replace, and no other change in the film's vibrations or edges. To see whether the glass itself had relaxed, each of r²SCAN's forms was undone and relaxed, which can miss a gain. A form one hop away wasn't, and may include one. It's the end of a hop that was recorded, and others may end lower. In, Ga and Zn count as bonded to O, F or N within 2.65, 2.35 and 2.5 Å, and to Cl within 0.35 more. Two anions are bonded within 2.1 Å, or 2.3 with Cl. A metal's count of O leaves out an added O₂. Its bond to O is broken or made if it passes that length by 0.15 Å on both sides. Coordinates are in Å from the middle of the defect's anions, or from the O that has most of a lone hole, as are a form's distances to the chosen site and to other forms. The film's change leaves out any atom that is added or taken out, with its bonds.", "film's_making": "The film is modelled by 7 cubic, periodic and stoichiometric cells of 168 atoms, with no surface and no hydrogen of their own. A learned potential cooled each from a melt, at 10 K/ps from 1,900 to 700 K, at no pressure. 1 more of this film's cells was dropped for beginning to crystallise. r²SCAN relaxed the cells to zero pressure, though a cube keeps a shear stress of about 1 GPa, and aged them: it put a vacancy (neutral, and +2) or a proton at each O, or a hydride beside each metal atom, relaxed, undid that and relaxed again, and kept any form that was over 0.04 eV lower with no O–O or metal–metal bond. A wider search can still find lower ones. A sputtered or ALD film isn't made so, and its structure may differ.", "known_errors": "At 30 sites of ten such defects in three compositions, r²SCAN's search was repeated with up to twice the starts and other random shakes. Of their 55 forms, 51 kept their energy within 0.05 eV. The other four differed by 0.3 to 0.5 eV (20 to 35% of r²SCAN's mean gap), two each way, so a search can miss a lower form. In cells four times as large, relaxed again in r²SCAN at the lower cutoff and with no new search, 55 formation energies moved by 0.13 eV, and 39 levels by 0.12 (root mean squares; both about 9% of that gap). Those of charged added O, of two holes and of two trapped electrons moved by up to 0.5. At the same structures, 16 r²SCAN levels differed in VASP by 0.04 eV, and 47 formation energies by 0.08 (root mean squares; 3 and 6% of that gap). From each method's conduction edge, 27 two-electron levels of added O, and of N, F or Cl in an O's place, lay on average 0.60 eV higher in r²SCAN than in the RPA with G₀W₀'s edge, and 0.42 higher in HSE06 (20 and 14% of G₀W₀'s gap). DD-PBE0's and HISS's differed from the RPA's by 2 and 4% of it (root mean squares).", "lab_check": "No energy or level of this defect in an amorphous film was compared with a measurement, so those and their trends with composition are unchecked. In crystals, the enthalpies of making Zn₃N₂, GaN and InN from their metals' oxides and N₂, with O₂ given off, were compared with measured ones, at 298 K and with r²SCAN's harmonic modes. HSE06's were 8% too low (0.39 eV for each N; a root mean square), which misses our bar of 0.2 eV, DD-PBE0's 8%, r²SCAN's 6% and HISS's 3%. HSE06's changes between metals were off by 22% of the measured changes, within our bar of 50%. In crystalline ZnO, the (0/−1) level's depth under the conduction edge was compared with a measured optical threshold. HSE06's was 45% too shallow (0.95 eV), which misses our bar of 0.3 eV, r²SCAN's 72%, DD-PBE0's 30% and HISS's 27%, though a threshold can overstate a level's depth. There HSE06 puts most of the neutral form's hole on N, as is observed. The level's change between oxides is unchecked. HSE06's gap of amorphous InGaZnO₄ is 21% under measured ones, and DD-PBE0's and HISS's are 8 to 9% over.", "cell": {"atoms": "In36 Ga12 Zn24 O96", "side_Å": 13.01, "film's_density_g/cm³": 6.19}, "site": "cell 5, site 86 (In4), an O that was chosen at random, apart from its cell's others", "that_O_in_the_perfect_film": {"its_metals_(and_how_many_O_each_has)": "In at 2.08 Å (5 O), In at 2.16 Å (5 O), In at 2.20 Å (6 O), In at 2.28 Å (6 O)", "Bader_charge_e": -1.29, "electron's_potential_energy_over_the_mean_at_O_eV": -0.43, "atoms_within_3.5_Å_of_it_xyz": "O 0.00 0.00 0.00; In 0.86 -0.29 -1.87; In -0.17 -1.26 1.74; In -1.74 1.33 0.19; In 1.78 1.25 0.67; O -0.01 2.47 1.19; O -1.72 0.29 2.18; O 1.50 0.04 2.41; O 1.86 1.62 -1.44; O -0.94 -2.84 0.61; O 0.08 -2.17 -2.34; O -1.96 1.77 -1.86; O 1.76 -2.81 -0.09; Ga 0.08 -3.27 -0.88"}, "cell's_gap_eV": {"r²SCAN": 1.22, "HSE06": 2.31, "DD-PBE0": 3.1, "HISS": 3.22, "HSE06, relaxed": 2.38}, "calculated_static_permittivity_in_the_correction": 13.9, "charges": [{"charge": "+1", "starting_structures": "42, of which 1 shared their charge with a band, or had no bond to hold it", "it_is": "N bonded to an O", "bonds": ["O–N at 1.540 Å"], "its_anions": [{"atom": "O", "its_metals_(and_how_many_O_each_has)": "Ga at 1.99 Å (5 O), In at 2.28 Å (5 O)", "Bader_charge_e": -0.86}, {"atom": "N", "its_metals_(and_how_many_O_each_has)": "In at 2.10 Å (4 O), In at 2.14 Å (5 O), In at 2.17 Å (5 O)", "Bader_charge_e": -0.93}], "from_the_chosen_site_Å": 1.32, "film's_change": {"furthest_move": "O by 1.51 Å", "move_over_0.5_Å": "2 O and 1 In", "bonds_broken": "2 In–O", "bonds_made": "3 In–O"}, "atoms_within_3.5_Å_xyz": "O -0.45 -0.62 0.00; N 0.45 0.62 0.00; In 0.77 -0.36 1.91; Ga 0.49 -2.21 -0.74; In -0.95 2.21 0.29; In 1.68 0.56 -1.70; O 1.67 -1.99 0.76; O -0.88 1.19 2.41; O 1.09 -1.40 -2.30; O -3.05 1.29 0.55; O -1.33 -2.94 -1.11; O -1.17 2.79 -1.74", "its_own_atoms'_wavenumbers_cm⁻¹": [765, 663, 496, 435, 271, 239], "highest_filled_Kohn–Sham_level,_where_it's_over_the_valence_edge_and_lies_at_the_defect,_from_the_conduction_edge_eV": {"r²SCAN": -0.9, "HSE06": -1.87, "DD-PBE0": -2.66, "HISS": -2.76}, "formation_energy_eV": {"r²SCAN": 5.78, "HSE06": 6.0, "DD-PBE0": 6.38, "HISS": 6.83}, "of_which_the_images'_correction_in_r²SCAN_eV": 0.09, "to_add_for_a_free_energy_eV": {"against": "1 bar of N₂ and 0.2 bar of O₂"}}, {"charge": "0", "starting_structures": "7, of which 1 shared their charge with a band, or had no bond to hold it", "its_anions": [{"atom": "N", "its_metals_(and_how_many_O_each_has)": "In at 2.12 Å (4 O), In at 2.17 Å (5 O), In at 2.17 Å (4 O), In at 2.46 Å (5 O)", "Bader_charge_e": -1.17, "spin": 0.7}], "atoms_with_at_least_0.1_of_the_hole's_spin": [{"atom": "N", "its_metals_(and_how_many_O_each_has)": "In at 2.12 Å (4 O), In at 2.17 Å (5 O), In at 2.17 Å (4 O), In at 2.46 Å (5 O)", "Bader_charge_e": -1.17, "spin": 0.7, "is_the_defect's_own_atom": true}], "from_the_chosen_site_Å": 0.19, "film's_change": {"furthest_move": "O by 0.76 Å", "move_over_0.5_Å": "2 O and 1 Zn", "bonds_broken": "1 In–O and 1 Zn–O", "bonds_made": "2 Zn–O"}, "atoms_within_3.5_Å_xyz": "N 0.00 0.00 0.00; In 1.00 -0.27 -1.85; In -1.65 1.38 0.20; In -0.06 -1.18 1.82; In 1.98 1.28 0.69; O 0.16 2.45 1.22; O -1.61 0.38 2.34; O 1.70 0.04 2.39; O -0.77 -2.78 0.66; O 2.02 1.68 -1.40; O 0.19 -2.14 -2.35; O -1.98 1.90 -1.82; Ga 0.21 -3.21 -0.87; O 1.92 -2.79 -0.12", "formation_energy_eV": {"r²SCAN": 4.75, "HSE06": 4.89, "DD-PBE0": 4.9, "HISS": 5.08}}, {"charge": "−1", "starting_structures": "25", "it_is": "a nitride ion", "its_anions": [{"atom": "N", "its_metals_(and_how_many_O_each_has)": "In at 2.06 Å (4 O), In at 2.11 Å (4 O), In at 2.13 Å (5 O), In at 2.22 Å (5 O)", "Bader_charge_e": -1.51}], "from_the_chosen_site_Å": 0.06, "film's_change": {"furthest_move": "O by 0.64 Å", "move_over_0.5_Å": "2 O and 1 Zn", "bonds_broken": "1 In–O and 1 Zn–O", "bonds_made": "2 Zn–O"}, "atoms_within_3.5_Å_xyz": "N 0.00 0.00 0.00; In 0.83 -0.37 -1.85; In -0.15 -1.24 1.69; In -1.66 1.33 0.16; In 1.75 1.21 0.61; O 0.05 2.53 1.27; O -1.72 0.33 2.30; O 1.59 0.03 2.42; O 1.91 1.65 -1.51; O -0.86 -2.96 0.64; O 0.10 -2.27 -2.44; O -2.09 1.84 -1.86; O 1.82 -2.89 -0.19; Ga 0.09 -3.29 -0.92", "its_own_atoms'_wavenumbers_cm⁻¹": [700, 551, 437], "highest_filled_Kohn–Sham_level,_where_it's_over_the_valence_edge_and_lies_at_the_defect,_from_the_conduction_edge_eV": {"r²SCAN": -0.92, "HSE06": -1.81, "DD-PBE0": -2.58, "HISS": -2.61}, "formation_energy_eV": {"r²SCAN": 3.99, "HSE06": 3.77, "DD-PBE0": 3.45, "HISS": 3.64}, "of_which_the_images'_correction_in_r²SCAN_eV": 0.09, "to_add_for_a_free_energy_eV": {"against": "1 bar of N₂ and 0.2 bar of O₂", "100 °C": -0.05}}], "between_the_charges'_forms_in_r²SCAN_Å": {"+1 and 0": 1.2, "+1 and −1": 1.3, "0 and −1": 0.1}, "levels_from_the_conduction_edge_eV": {"(+1/−1)": {"r²SCAN": -0.9, "HSE06": -1.11, "DD-PBE0": -1.46, "HISS": -1.6}, "(+1/0)": {"r²SCAN": -1.03, "HSE06": -1.11, "DD-PBE0": -1.47, "HISS": -1.75}, "(0/−1)": {"r²SCAN": -0.76, "HSE06": -1.12, "DD-PBE0": -1.45, "HISS": -1.44}}, "those_levels_over_the_valence_edge_eV": {"(+1/−1)": {"r²SCAN": 0.32, "HSE06": 1.2, "DD-PBE0": 1.64, "HISS": 1.62}, "(+1/0)": {"r²SCAN": 0.18, "HSE06": 1.2, "DD-PBE0": 1.63, "HISS": 1.47}, "(0/−1)": {"r²SCAN": 0.45, "HSE06": 1.2, "DD-PBE0": 1.65, "HISS": 1.78}}, "correlation_energy_U,_the_second_electron's_level_less_the_first's_eV": {"r²SCAN": 0.27, "HSE06": -0.01, "DD-PBE0": 0.02, "HISS": 0.31}, "stablest_of_these_charges_at_the_conduction_edge,_before_any_hop": {"r²SCAN": "−1", "HSE06": "−1", "DD-PBE0": "−1", "HISS": "−1"}, "those_methods_agree_on_it": true, "formation_energy_of_this_site's_bare_vacancy,_before_any_settling_elsewhere,_by_charge_eV": {"+2": {"r²SCAN": 3.83, "HSE06": 4.09, "DD-PBE0": 4.81, "HISS": 5.27, "HSE06, relaxed": 4.11}, "0": {"r²SCAN": 3.66, "HSE06": 3.41, "DD-PBE0": 3.45, "HISS": 3.87, "HSE06, relaxed": 3.4}}, "energy_of_filling_it_from_½N₂,_with_electrons_at_the_conduction_edge_eV": {"from charge 0 to −1": {"r²SCAN": 0.33, "HSE06": 0.36, "DD-PBE0": 0.0, "HISS": -0.24}, "from charge +2 to −1": {"r²SCAN": 0.16, "HSE06": -0.32, "DD-PBE0": -1.36, "HISS": -1.64}}, "notes": ["At charge +1, relaxing in HSE06 led to another structure, with a move of 0.8 Å, so that has no value.", "At charge 0, relaxing in HSE06 led to another structure, with a move of 0.7 Å, so that has no value.", "At charge −1, relaxing in HSE06 led to another structure, with a move of 0.6 Å, so that has no value."], "note_on_the_runs": "A run of rough relaxations has up to four, with the time of all and the steps of the longest.", "run_times": ["rough r²SCAN relaxations of a search, in our DFT code, 29 runs (168 atoms): 67 to 1,340 s each on 4 vCPUs (AMD EPYC, Intel Xeon).", "relaxations with a learned potential, and not DFT, 2 runs (168 atoms): 6 to 7 s each on one shared H100.", "r²SCAN relaxation and single point, in our DFT code, 6 runs (168 atoms): 180 to 555 s each on 8 vCPUs (AMD EPYC, AMD EPYC 9755, Intel Xeon).", "single points in HSE06, DD-PBE0, HISS, with the search for lower states, in our DFT code, 3 runs (168 atoms): 49 to 102 s each on one H100.", "HSE06 relaxation and single point, in our DFT code, 3 runs (168 atoms): 25 to 54 s each on one H100.", "r²SCAN force constants by finite differences, in our DFT code, 3 runs (168 atoms): 196 to 894 s each on 8 vCPUs (AMD EPYC, AMD EPYC 9755, Intel Xeon).", "the molecule N₂ in each method, with its modes, in our DFT code (2 atoms): 130 s on 8 vCPUs (AMD EPYC).", "the molecule O₂ in each method, in our DFT code (2 atoms): 46 s on one H200.", "rough r²SCAN relaxations of a search, in our DFT code (168 atoms): 72 s on 8 vCPUs (AMD EPYC).", "single points in HSE06, DD-PBE0, HISS, with the search for lower states, in our DFT code (168 atoms): 47 s on one H200.", "HSE06 relaxation and single point, in our DFT code (168 atoms): 25 s on one H200.", "single points in r²SCAN, HSE06, DD-PBE0, HISS, with the search for lower states, in our DFT code (168 atoms): 123 s on one H200.", "single points in HSE06, with the search for lower states, in our DFT code (168 atoms): 37 s on one H200."]}